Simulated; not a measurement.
{"formula": "LaMn2PN", "space_group": "Cmcm", "property": "magnetic moments under pressure", "method": {"name": "r²SCAN, from cells of slightly less and more volume with the shape and atoms relaxed, at 0 K", "program": "dft", "known_error": "In our tests of r²SCAN on three strongly magnetic metals, the net moment's fall with pressure was within 12% of the measured one in two of them, but three times too small in YFe₂, and in 29 crystals whose d ln m/d ln V was 1 or more, another meta-GGA found no magnetic order in half, and typically differed by a factor of two in the rest."}, "notes": ["r²SCAN can give V, Cr or Mn moments that are too large, or that the real metal lacks, and may then make it far too soft. In one test, on ten metals in which a third or more of the atoms were of those elements and had at least 1 μB, three bulk moduli were 24 to 43% below the measured ones, and the rest within 18%.", "The remaining notes are on the crystal's structure and ground state.", "r²SCAN can give a metal moments that are too large, or that the real one lacks, and can choose the wrong order.", "r²SCAN's large moments on Mn made several metals' volumes over 5% too large in our tests."], "structure": {"cell": {"a": 3.76, "b": 11.422, "c": 7.245}, "sites": [["La", "4c", 0, 0.4588, 0.25], ["Mn", "8f", 0, 0.1654, 0.0571], ["P", "4c", 0, 0.7361, 0.25], ["N", "4a", 0, 0, 0]], "relaxed_in": "r²SCAN", "starting_structure": "a calculated one from the Alexandria database"}, "values": {"log_moment_slope_with_log_volume": 0.82, "hydrostatic_bulk_modulus_GPa": 107}, "ground_state": {"method": "r²SCAN", "program": "dft", "energy_above_hull_meV_per_atom": 0, "magnetic_order": "antiferromagnetic"}, "notes_on_the_results": {"notes": ["With 2% less and more volume (steps of 0.02 in ln V), and the shape and atoms relaxed, in the same magnetic order, the pressure changes by +2.23 and −2.07 GPa, which is a bulk modulus of 107 GPa. Each 1% of volume changes a by 0.27%, b by 0.34% and c by 0.39%.", "The integral of the spin density's size, which is 1.55 μB per atom, changes by −1.71% when squeezed and by +1.58% when stretched, so d ln m/d ln V is 0.82."]}, "run_times": {"this_property": ["r²SCAN relaxation in a fixed cell, 6 runs (20 atoms, 270 k-points, spin-polarised): from 30 s (1 step) to 57 s (4 steps) on 16 vCPUs (AMD EPYC), summing to 4.3 min."]}}